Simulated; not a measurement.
{"material": "amorphous Bi₆₈Ga₂₂Pb₁₀ oxide", "nominal_atomic_percent": {"Bi": 27.76, "Ga": 8.98, "O": 59.18, "Pb": 4.08}, "how_its_cells_were_made": "The learned potential PET-MAD-S 1.6 cooled 6 melts of about 100 atoms (starting temperature 3700 to 4100 K) at 82 to 90 K/ps, with its pressure corrected to DFT's, to 45% of their starting temperature, and then to 300 K in a few ps. VASP, in r²SCAN+rVV10 without spin, then relaxed each glass's atoms and volume at 0 K. Springs kept the hot anions from pairing. So fast a quench leaves more disorder than a real glass has, and the composition may really crystallise or unmix.", "cell": "Number 4 of 6. One cell's values scatter about the glass's.", "atoms_in_the_cell": {"Bi": 27, "Ga": 9, "O": 58, "Pb": 4}, "structure": {"method": "A learned potential's quench, last relaxed in r²SCAN+rVV10 by our DFT code.", "cubic_cell_side_angstrom": 11.885, "positions_angstrom": {"Bi": [[9.0, 0.05, 5.23], [6.12, 8.59, 5.79], [9.71, 8.17, 5.25], [2.03, 1.93, 3.85], [4.59, 2.5, 10.51], [11.65, 3.1, 6.2], [3.37, 6.52, 4.93], [6.56, 11.2, 2.11], [0.82, 3.66, 9.68], [1.49, 9.45, 6.12], [5.83, 2.59, 4.34], [3.78, 7.99, 8.67], [3.47, 9.98, 3.49], [9.55, 8.33, 1.54], [9.2, 9.18, 8.48], [3.26, 2.7, 7.07], [2.34, 11.73, 9.17], [11.79, 6.69, 8.09], [10.13, 5.19, 2.7], [9.44, 5.88, 10.88], [7.82, 2.87, 8.32], [6.03, 10.75, 9.64], [2.79, 4.36, 1.31], [10.6, 0.56, 8.64], [6.5, 6.81, 2.83], [9.97, 1.8, 2.58], [0.03, 9.56, 11.32]], "Ga": [[0.76, 7.67, 2.73], [5.8, 5.28, 7.22], [0.72, 6.44, 11.67], [9.08, 4.97, 6.2], [9.75, 2.73, 11.23], [5.67, 5.31, 10.28], [6.82, 8.06, 11.61], [4.12, 1.23, 1.81], [11.68, 10.67, 3.3]], "O": [[2.9, 7.48, 6.74], [8.82, 4.93, 4.39], [5.04, 6.09, 8.7], [4.57, 11.32, 1.28], [9.02, 3.67, 9.82], [10.96, 7.08, 3.25], [3.77, 2.83, 3.06], [11.58, 5.62, 10.03], [1.15, 3.13, 2.27], [1.63, 4.78, 11.45], [8.06, 8.4, 6.74], [10.85, 7.04, 0.37], [4.56, 4.39, 11.43], [10.43, 6.2, 6.48], [0.69, 4.63, 7.73], [7.62, 4.9, 7.34], [4.21, 1.45, 5.22], [3.04, 3.22, 9.22], [11.15, 10.56, 9.46], [1.18, 10.89, 4.46], [5.09, 3.68, 6.65], [1.78, 7.92, 4.26], [8.99, 1.62, 0.6], [3.29, 2.23, 0.43], [6.19, 3.71, 9.46], [2.5, 0.47, 2.47], [5.88, 1.36, 2.45], [6.85, 6.28, 11.21], [9.97, 7.38, 9.08], [11.37, 0.27, 2.19], [10.21, 4.22, 0.33], [9.75, 3.38, 6.99], [6.37, 8.4, 1.49], [8.61, 0.58, 9.46], [11.08, 1.65, 10.4], [8.53, 0.46, 3.23], [0.56, 1.83, 7.62], [6.81, 11.33, 11.53], [5.51, 6.48, 5.84], [1.64, 10.91, 11.39], [10.11, 10.2, 4.17], [5.44, 10.73, 3.92], [7.06, 1.28, 5.5], [3.45, 10.07, 5.58], [1.26, 7.97, 10.72], [10.54, 1.44, 4.92], [4.05, 11.13, 10.26], [8.59, 8.5, 11.47], [0.26, 9.34, 2.04], [2.37, 9.95, 8.18], [1.52, 6.54, 1.53], [5.38, 9.01, 7.91], [10.61, 9.27, 6.95], [4.53, 7.87, 3.79], [5.54, 8.93, 10.61], [8.59, 6.41, 1.84], [3.93, 0.91, 7.96], [7.57, 8.05, 4.07]], "Pb": [[1.02, 1.15, 0.61], [8.98, 11.48, 11.47], [5.28, 11.67, 6.24], [3.61, 9.65, 0.1]]}}, "density": {"method": "The volume that VASP's r²SCAN+rVV10 gave after the learned potential's quench.", "known_error": "It was 4% from the measured density (root mean square) in 45 oxide glasses and dense films.", "g_per_cm3": 7.94}, "thermal_conductivity": {"method": "Calculated by the harmonic theory of Allen and Feldman, in r²SCAN+rVV10 without spin, by our plane-wave PAW DFT code. That relaxed the cell's atoms again at its volume, to 0.003 eV/Å, and found its force constants by perturbation theory, at 500 eV and Γ. They were interpolated to 4×4×4 wavevectors, with the long-ranged forces of the Born charges. A mode's diffusivity sums its couplings to the others by the heat flux, and we gave that sum's delta function a Gaussian's standard deviation of 0.77 meV, which is four spacings of the lower half of the modes. The modes have Bose–Einstein statistics, and the structure is frozen at every temperature. Anharmonicity, the long free paths of sound waves, any electrons' heat and a film's interfaces are left out.", "known_error": "It usually reads low, and it failed its check on films. For about 55 bulk oxide glasses at room temperature, it gave a median 0.8 of the measured value, and 0.65 to 1.1 for eight in ten. About a quarter of those were measured as diffusivities, which we multiplied by our own heat capacities. For 19 oxide and nitride films the median was 0.8 too, but that range was 0.5 to 1.6, and it predicted the changes between one laboratory's films no better than assuming none. In–Zn and In–Ga–Zn oxides read 0.45 to 0.75, and no oxide of Hf or Zr could be checked. Other temperatures are nearly unchecked, and the cold values can be much lower still, as Si₃N₄'s was at 100 K.", "at_300_k_w_per_m_k": 0.466, "along_x_y_and_z_at_300_k_w_per_m_k": [0.454, 0.425, 0.519], "by_temperature_w_per_m_k": {"100 K": 0.269, "150 K": 0.346, "200 K": 0.402, "250 K": 0.44, "300 K": 0.466, "400 K": 0.498, "500 K": 0.516, "600 K": 0.526}}, "dielectric_response": {"method": "Perturbation theory in r²SCAN+rVV10 by our DFT code, on a shifted 2×2×2 mesh, with the ions' part from the harmonic modes at Γ. One soft mode can dominate that part in a cell.", "known_error": "These weren't themselves checked against measurements. In 356 oxide cells both constants were a median 2% above those of a method in VASP, whose static constant erred by about 25% against measured oxides. That one was 1.6 to 1.8 times too high for five of nine films with much La or Zr, and only 0.4 to 0.6 of the four highest measured constants, those of Nb₂O₅, SrTa₂O₆, LaLuO₃ and a bismuth borate.", "electronic_dielectric_constant": 5.0, "static_dielectric_constant": 23.3, "mean_born_charges_e": {"Bi": 3.81, "Ga": 3.02, "O": -2.45, "Pb": 2.98}}, "run_times": ["r²SCAN+rVV10 relaxation, perturbation theory with a field and Allen–Feldman sums in our DFT code (98 atoms): 877 s on 16 vCPUs (AMD EPYC)."]}